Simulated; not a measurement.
{"formula": "MgZn3Se4", "space_group": "P-43m", "property": "band gap's change with temperature", "method": {"name": "the non-adiabatic theory of Allen, Heine and Cardona, with r²SCAN's electrons and harmonic phonons from displaced atoms in a supercell, and a learned potential's thermal expansion", "program": "VASP 6.6.1, with our DFT code for the Born charges, the electronic permittivity and the expansion's effect on the gap; UPET 0.3.1 for the learned potentials; phonopy 4.13.0 to test the phonons; and our own scripts for the force constants, the longest polar waves, Fröhlich's estimate and the expansion", "known_error": "In our tests on tetrahedral group IV, III–V and II–VI semiconductors, 12 slopes near 300 K were typically 12% off measurement, mostly too gentle, and 15 zero-point shifts 40% off (most against the values in Miglio et al., arXiv:2011.12765), mostly too large in size, but other crystals may err far more: in LiH the method missed nearly all of the gap's measured fall from 0 to 300 K."}, "notes": ["Each shift, and each change of the cell, is from the static crystal, whose atoms are at rest. A band edge's shift is positive upward in energy. The edges' wave vectors are the ground state's, and a real or warm crystal may order its valleys otherwise. Excitons, spin–orbit coupling and the phonons' anharmonicity are left out.", "The thermal expansion is by the quasi-harmonic approximation to first order, in the learned potential PET-OMAD, on a structure that the potential relaxed and DFT didn't. Its strains are put on the cell that is given, and DFT gives their effect on the gap.", "Such potentials' expansions are typically 10 to 20% off measurement, and sometimes far more.", "The phonons were calculated in one supercell, of 64 atoms and with one wave vector for its electrons, and interpolated to a mesh of 16×16×16, with a correction for longer polar waves.", "A broadening of the levels by 20 meV leaves the polar phonons' part of the slope unsure by about 20%, and usually too steep.", "The interpolation has the atoms' dipoles but not their quadrupoles, which overstates the piezoelectric coupling to sound, and can steepen the gap's fall by a few hundredths of a meV/K.", "Fröhlich's binding, αħω, is what the field of the polar phonons alone would give a carrier at its band edge, and is only for comparison. Its mass is the square of the mean of √m over directions and over the edge's bands, a polar phonon's energy from the edge.", "The gap at 300 K is the ground state's gap plus the shift, so it has that gap's error.", "The remaining notes are on the crystal's structure and ground state.", "The gap in r²SCAN is typically 20 to 30% too narrow, by our tests."], "structure": {"cell": {"a": 5.738}, "sites": [["Mg", "1a", 0, 0, 0], ["Zn", "3c", 0, 0.5, 0.5], ["Se", "4e", 0.2562, 0.2562, 0.2562]], "relaxed_in": "r²SCAN", "starting_structure": "an ordered model of a disordered alloy, made by putting other elements into a structure from the Materials Project or the Crystallography Open Database and relaxing it with the learned potential PET-OMat"}, "values": {"slope_at_300_K_meV_per_K": -0.5, "zero_point_shift_meV": -97, "shift_at_300_K_meV": -201, "change_from_0_to_300_K_meV": -104, "band_gap_at_300_K_in_r²SCAN_eV": 1.92, "by_vibrations_at_a_fixed_lattice": {"slope_at_300_K_meV_per_K": -0.43, "zero_point_shift_meV": -79, "shift_at_300_K_meV": -171}, "by_thermal_expansion": {"slope_at_300_K_meV_per_K": -0.08, "zero_point_shift_meV": -18, "shift_at_300_K_meV": -30}, "valence_edge_at_a_fixed_lattice": {"at": "Γ", "slope_at_300_K_meV_per_K": 0.23, "zero_point_shift_meV": 48, "shift_at_300_K_meV": 95}, "conduction_edge_at_a_fixed_lattice": {"at": "Γ", "slope_at_300_K_meV_per_K": -0.2, "zero_point_shift_meV": -31, "shift_at_300_K_meV": -76}, "frohlich_coupling": {"hole": 1.1, "electron": 0.47}, "frohlich_binding_meV": {"hole": 35, "electron": 15}, "frohlich_mass_m_e": {"hole": 0.78, "electron": 0.15}, "mean_electronic_permittivity": 5.8, "mean_static_permittivity": 8.8, "mean_polar_phonon_meV": 32, "mean_phonon_meV": 20, "rms_displacement_along_one_axis_pm": {"Mg": {"0 K": 5.9, "300 K": 11.3}, "Zn": {"0 K": 4.9, "300 K": 11.4}, "Se": {"0 K": 4.3, "300 K": 9.9}}, "volume_change_in_a_learned_potential_percent": {"0 K": 0.44, "300 K": 0.72}}, "ground_state": {"method": "r²SCAN", "program": "our DFT code", "energy_above_hull_meV_per_atom": 14, "band_gap_eV": 2.13, "magnetic_order": "none"}, "notes_on_the_results": {"notes": ["A second learned potential, PET-MAD, gives its own expansion, likewise of a structure that it relaxed, which moves the gap by −19 meV at 0 K and −37 meV at 300 K, with a slope of −0.101 meV/K.", "Halving that mesh moves the shifts at 0 and 300 K by 13 and 6 meV, and the slope by 0.04 meV/K.", "In VASP's runs for the vibrations, the gap between the wave vectors of the ground state's edges is 2.12 eV before any shift."]}, "run_times": {"this_property": ["Our DFT code, r²SCAN single point, 8 runs (8 atoms): from 6 s (5×5×5 k-mesh) to 14 s (256 k-points) on 4 vCPUs, summing to 78 s.", "Our DFT code, r²SCAN DFPT permittivity and Born charges with their ground state (8 atoms, 5×5×5 k-mesh, 5×5×5 k-mesh for the density and further k-points of its own for the field's response): 28 s on 4 vCPUs (AMD EPYC).", "The learned potential PET-OMAD, relaxation, and quasi-harmonic phonons in supercells (8-atom unit cell): 27 s on 4 vCPUs (Intel Xeon).", "Our DFT code, r²SCAN single point with band energies, 7 runs (8 atoms, 54 k-points, bands at 26 k-points): 8 to 15 s each on 4 vCPUs, summing to 74 s.", "The learned potential PET-MAD, relaxation, and quasi-harmonic phonons in supercells (8-atom unit cell): 36 s on 4 vCPUs (Intel Xeon)."]}}